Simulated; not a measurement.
{"formula": "Ba3IrC4", "space_group": "C2/m", "property": "optical response and colour of a metal", "method": {"name": "r²SCAN", "program": "dft", "known_error": "In our tests on 21 metals, its reflectance near 633 nm missed the measured one by 4 percentage points in the median, but by 19 to 28 in copper, TiN and AuAl₂, and in an earlier test by 38 in VN."}, "notes": ["The spectrum is that of independent particles, without local fields or spin–orbit coupling. The free electrons' damping isn't calculated, but taken as 0.1 eV. The transitions between bands are smeared by 0.1 eV, and their lifetimes, which would smooth peaks and dips, are left out.", "The lowest plasmon is taken as the first energy at which ε₁ rises through zero with an ε₂ under 2, or under 5 if that zero is sharp. The strongest peak of energy loss can lie far higher."], "values": {"unscreened_plasma_energy_of_free_electrons_eV": 2.44, "least_unscreened_plasma_energy_over_polarisations_eV": 1.95, "polarisation_of_plasmon_and_onset": "in the direction in which the crystal conducts best", "lowest_plasmon_eV": 0.95, "interband_onset_eV": null, "width_of_clear_window_above_plasmon_eV": 0.09, "reflectance_percent": {"450 nm": 34, "550 nm": 36, "633 nm": 35, "650 nm": 35}, "permittivity_at_633_nm": {"ε1": 9.7, "ε2": 11}, "interband_ε2": {"0.5 eV": 5.4, "0.75 eV": 1.3, "1 eV": 0.81, "1.25 eV": 2.7, "1.5 eV": 4.3, "2 eV": 12, "3 eV": 5.0, "5 eV": 4.3}, "colour_CIELAB": {"L*": 67, "a*": -2, "b*": 3, "C*": 4}, "sunlight_absorbed_by_an_opaque_piece_percent": 67, "daylight_through_a_10_nm_film_percent": 44, "width_of_hyperbolic_range_eV": 0.03, "absorption_of_a_small_sphere_in_water_um2_per_um3": {"400 to 700 nm": 17, "700 to 1350 nm": 3.9}, "mean_interband_ε2_from_800_to_2500_nm": 2.3}, "structure": {"cell": {"a": 17.147, "b": 4.154, "c": 5.01, "beta": 100.4}, "sites": [["Ba", "2a", 0, 0, 0], ["Ba", "4i", 0.1689, 0, 0.706], ["Ir", "2d", 0, 0.5, 0.5], ["C", "4i", 0.3418, 0, 0.7746], ["C", "4i", 0.404, 0, 0.6637]], "relaxed_in": "r²SCAN", "starting_structure": "a calculated one from the Alexandria database"}, "ground_state": {"method": "r²SCAN", "program": "dft", "energy_above_hull_meV_per_atom": 0, "magnetic_order": "none"}, "notes_on_the_results": {"notes": ["A reflectance is a flat surface's at normal incidence, and the colour is that of its mirror reflection in daylight. They and ε are means over polarisations. The film is free-standing, and the sunlight is AM1.5G. The sphere is far smaller than the wavelength, and a value for a range is a mean over photon energy.", "The crystal is so anisotropic that the film is calculated from the whole tensor of ε, and not from its mean. The film's value is the daylight that passes through flat grains which are much wider than the wavelength, averaged over all their orientations, for unpolarised light that falls face on. A single crystal 10 nm thick would pass 36 to 57%, depending on its orientation. A film whose grains are far smaller than its thickness would pass 40%, by Bruggeman's effective medium. We haven't tested either model of the grains against a measured film, and grains of a size between them can give a value outside both.", "The free electrons' plasma energy is 2.44 eV (2.7 along b, 2.6 at 34° from c and 1.9 at 45° from a). The plasmon is given for light polarised in the direction in which the crystal conducts best. With the transitions between bands, the lowest plasmon lies at 0.95 eV, where that polarisation's ε₁ rises through zero and ε₂, with the free electrons' part, is 1.6.", "Up to 8 eV, the mean ε₂ of the transitions between bands has local peaks of 13 at 2.2 eV and 5.1 at 5.5 eV. For light polarised in the direction in which the crystal conducts best, the ε₂ of the transitions between bands is already over 1 at 0.3 eV, the lowest energy that is looked at, so no onset is given. But it falls under 1 higher up. Counting only energies below 5 eV, it stays there longest from 0.79 eV, and that stretch ends at 1.04 eV. It stays under 1 from the plasmon up to 1.04 eV, which is a clear window of 0.09 eV, less than the transitions are smeared by.", "At 633 nm, by axis, ε is 3.7 + 5.6i along b, 6.8 + 7.0i at 34° from c and 19 + 21i at 23° from a. Depending on the polarisation, the reflectance runs from 26 to 50%, a contrast of 25 points by the unrounded values.", "Between 0.5 and 5 eV, a small sphere of it in water absorbs with its most prominent peak at 0.72 eV, where its cross-section for each volume is 19 μm² per μm³ and ε is −2.3 + 2.0i for the polarisation that absorbs most. By 5 eV that cross-section has risen further, to 35. The sphere's plasmon needs ε₁ near −3.5 and a small ε₂.", "From 2.28 eV to 3.94 eV, ε₁ is negative for one polarisation and positive for another, and that is the widest of several such stretches. But to count as hyperbolic it has to be larger in size than ε₂ in both, and no such range is 0.05 eV wide. Within that stretch it comes nearest at 2.68 eV, where ε is −5.7 + 11i at 23° from a and 3.1 + 4.6i along b."]}, "run_times": {"this_property": ["r²SCAN single point with independent-particle optics (8 atoms, 336 k-points, 168-point k-mesh for the optics, 103 bands, k·p interpolation between the k-points): 64 s on 4 vCPUs (AMD EPYC)."]}}